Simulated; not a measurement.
{"formula": "BeSeO3·H2O", "space_group": "P2_12_12_1", "property": "point defect", "of": {"defect": "Mg on Be's site"}, "method": {"name": "r²SCAN supercell at one k-point, searched from several starting structures in PBEsol, relaxed in VASP, given its energies by single points in our DFT code, corrected for its size, and set against HSE06's band edges", "program": "VASP 6.6.1 for the supercells' structures, with our DFT code for their energies, our DFT code for the band edges and the permittivity, and pydefect 0.10.1 for the correction", "known_error": "This sort of defect wasn't checked systematically, but donors' levels deeper than 0.1 eV were 0.4 eV from measured ones on average, and anion vacancies' 0.6 eV; formation energies were 0.5 eV off for Schottky and Frenkel pairs, nearly all in halides, and a like calculation of neutral oxygen vacancies was 0.8 eV off. All those tests but the oxygen vacancies' had VASP's energies for the supercells, and not our DFT code's. The cells weren't relaxed again in our DFT code, which would usually change the energies only slightly."}, "notes": ["Charges from +2 to −2 were calculated, in a supercell of 128 atoms whose images lie 11.2 Å apart. There, at one mean-value k-point, away from Γ, VASP relaxed 19 defect structures with PBEsol, and then, with r²SCAN, the best at each charge that the defect held. A relaxation stops, often at its first step in the second functional, once it is predicted to gain under 4 meV more in the first or 8 meV in the second, and that gain is counted. One that runs out of steps may have up to 50 meV left. The size correction (after Kumagai and Oba) uses a static permittivity of 4.4 to 6.1 by axis.", "An electron that might trap itself beside it wasn't sought. This Mg has its usual valence at a charge of 0, so at −2 the last electrons may be trapped on the host's atoms beside it. Only the nearest neighbours are listed, so longer bonds may be left out. HSE06 often makes so wide a gap too narrow, by a few tenths of an eV or, in the widest, by over 2 eV, so levels may lie further from one edge or both than is given, and one just inside the true gap may be missed. The edges' error also passes into the formation energies of charged states, and of those with a shallow or localised carrier.", "The remaining notes are on the crystal's structure and ground state.", "The gap in r²SCAN is typically 20 to 30% too narrow, by our tests."], "caution": "Some of these results are doubtful; see the notes after them.", "structure": {"cell": {"a": 5.593, "b": 7.524, "c": 7.819}, "sites": [["Be", "4a", 0.114, 0.2383, 0.2323], ["H", "4a", 0.1325, 0.5918, 0.5588], ["H", "4a", 0.2269, 0.5381, 0.1845], ["Se", "4a", 0.2077, 0.0842, 0.5764], ["O", "4a", 0.091, 0.0874, 0.0836], ["O", "4a", 0.1614, 0.767, 0.2117], ["O", "4a", 0.21, 0.8302, 0.8841], ["O", "4a", 0.2336, 0.4152, 0.142]], "relaxed_in": "r²SCAN", "starting_structure": "a calculated one from the Materials Project"}, "values": {"host_band_gap_eV": 6.58, "stable_charges": [0], "further_charges_may_be_stable": true, "transition_levels": [], "formation_energy_with_fermi_level_at_valence_band_top_eV": {"0": 0.77}, "formation_energy_with_fermi_level_in_mid_gap_eV": 0.77, "growth_for_these_energies": {"favours_the_defect": "most", "chemical_potentials_from_elements_at_0_K_eV": {"Mg": -5.27, "Be": -4.69}, "in_equilibrium_with": ["solid Mg₃(SeO₃)₃·H₂O (structure by analogy)", "solid MgSeO₃·2H₂O from the Materials Project"]}}, "ground_state": {"method": "r²SCAN", "program": "our DFT code", "energy_above_hull_meV_per_atom": 0, "magnetic_order": "none"}, "notes_on_the_results": {"notes": ["Aligned by the mean electrostatic potential, HSE06's valence-band top lies 0.70 eV below r²SCAN's, and its conduction-band bottom 0.45 eV above r²SCAN's, whose gap is 5.43 eV with the supercell's settings. Unless it is said below, a deep level stays put while those edges move, so its depth changes by that edge's shift.", "The formation energies and levels are from single points in our DFT code with r²SCAN, at the same k-point, on the structures that VASP relaxed: the perfect cell's and the defect's at charges of +2, 0, −1 and −2, and also as the trapped hole distorts it. The elements' energies are our DFT code's too, as the chemical potentials are. The structures, the spins, the orbitals that decide which states count and the relaxation that follows a capture are VASP's. So are r²SCAN's own gap and band edges above, and the energy by which the perfect crystal traps a carrier, which therefore compares only roughly with the energies here.", "At a charge of 0, it has 4 O at 1.90 to 1.93 Å, where Be had 4 O at 1.62 to 1.65 Å, and lies 0.3 Å off the site. At a charge of −1, with one unpaired electron and 61% of the atoms' spin on one Se, it has 5 O at 1.95 to 2.07 Å, where Be had 4 O at 1.62 to 1.65 Å, and lies 0.6 Å off the site, and 2 O atoms have moved 0.6 to 0.7 Å off their sites. At a charge of −2, it has 4 O at 1.88 to 1.93 Å, where Be had 4 O at 1.62 to 1.65 Å, and one H atom has moved 1.1 Å towards the defect's site. At a charge of +1 the defect has the localised hole. 30% of its orbital is on one Se, with 54% in all on three O nearby. The Se's 3 bonds to O, of 1.71 Å, shorten by 0.04 Å.", "The following capture's numbers are only for information, and aren't settled, since the energy of one of its two charges isn't. At a charge of −1 the defect can capture a hole from the valence-band top, which frees 4.78 eV. The atoms then move, by 6.6 amu^½ Å in mass-weighted distance, and give 2.50 eV to phonons, so the emission peaks at 2.29 eV. Of that relaxation, 0.29 eV is the correction for the cell's size, mostly for the ions' polarisation beyond it. The motion and its forces are only those within the cell. By the forces that set off that motion, the phonons' mean energy is 63 meV, and so the Huang–Rhys factor is 40. That makes the band 0.94 eV wide at half its height in the cold, and 1.02 eV at 300 K. The two states' parabolas cross 0.52 eV up, which is the classical barrier to capture without light. Any error in HSE06's gap passes into these energies.", "At a charge of −1, but for the move of the conduction-band bottom to HSE06's, electrons are bound hardly more deeply than in the perfect crystal, if at all, and may lie on the host. So that charge isn't counted. A hole traps itself beside it by 0.78 eV, and in the perfect crystal by 0.72 eV, both by VASP, so the defect hardly binds it, and the energy and levels at a charge of +1 aren't counted. Whether a charge more negative than 0 is stable isn't known, since that turns on an energy that this method can't give.", "These numbers aren't settled, and are only for information. With the Fermi level at the valence-band top, the formation energy came out at 1.52 eV at a charge of +2, −0.02 eV at +1, 5.56 eV at −1 and 10.53 eV at −2. A localised carrier's energy is from an orbital of the distorted cell without it, and moves with its band edge from r²SCAN to HSE06. Counted from the valence-band top, the runs put the level (+1/0) at 0.80 eV, the level (0/−1) at 4.78 eV and the level (−1/−2) at 4.97 eV.", "H₂ and O₂ are taken as no richer than at 1000 K and 1 bar, and all else is at 0 K. The supercell's shape and volume were held, and the strain around this Mg reaches its images, so the formation energies may be too high or too low."]}, "run_times": {"this_property": ["Our DFT code, r²SCAN single point (32 atoms, 36 k-points): 30 s on 4 vCPUs (Intel Xeon).", "Our DFT code, HSE06 single point with band energies (32 atoms, 16 k-points, bands at 1 k-point): 62 s on 16 vCPUs (AMD EPYC).", "Our DFT code, r²SCAN single point with band energies (32 atoms, 54 k-points, bands at 4 k-points): 25 s on 4 vCPUs (AMD EPYC).", "Our DFT code, r²SCAN DFPT Γ-point phonons, permittivity and Born charges with their ground state (32 atoms, 36 k-points, further k-points of its own for the field's response): 80 s on 16 vCPUs (AMD EPYC).", "pydefect, finite-size charge corrections, 25 runs: 2 to 6 s each on 4 vCPUs (AMD EPYC), summing to 73 s.", "Our DFT code, r²SCAN single point, 6 runs (128 atoms, 1 k-point): from 45 s to 97 s (spin-polarised, charged cell) on 4 vCPUs (Intel Xeon), summing to 6.5 min.", "Our DFT code, r²SCAN single point with band energies (32 atoms, 54 k-points, bands at 14 k-points): 57 s on 4 vCPUs (Intel Xeon).", "Its runs, timed or not, include those on the perfect crystal, and any on an element, but not those behind its hull of competing phases."]}}